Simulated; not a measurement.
{"formula": "Ca4Mg[B4O6(OH)6](CO3)2", "space_group": "C2/m", "property": "Seebeck coefficient against doping and temperature", "of": {"carriers": "holes"}, "method": {"name": "Boltzmann equation at a constant relaxation time, on r²SCAN's bands with spin–orbit coupling and without rVV10", "program": "The DFT code and BoltzTraP2 26.3.1", "known_error": "In our only tests with gaps over 1 eV in r²SCAN, on three oxides and TiCoSb, whose gaps reach 2.2 eV, it fell short of all 14 measured coefficients, typically by a third. Our checks add no k-points between the lines that a note describes, so a value can occasionally be off by several times what they show, above all where many bands cross near an edge, as in a supercell."}, "notes": ["Each mass is that of one parabolic band with as many holes and the same conductivity or Seebeck coefficient.", "The values without an axis are for grains of all orientations side by side. In so low a symmetry the axes are the conductivity's principal ones, which are found anew at each doping and temperature.", "While one sign of carrier conducts, the coefficient depends on how the relaxation time changes with energy, and not on its length. The second set of values has scattering in proportion to the density of states, which in doped crystals missed measurements by more, nearly always falling short, and sometimes had the wrong sign.", "Doping only moves the Fermi level in the static crystal's bands, which is crude at 10²¹ per cm³. Phonon drag and polarons are left out, and whether the crystal can be so doped or so heated isn't calculated.", "The remaining notes are on the crystal's structure and ground state.", "The gap in r²SCAN+rVV10 is typically 20 to 30% too narrow, by our tests."], "caution": "Some of these results are doubtful; see the notes after them.", "values": {"net_doping_per_cm3": [1e+18, 1e+19, 1e+20, 1e+21], "seebeck_coefficient_microvolt_per_K": {"300 K": [701, 502, 304, 108], "600 K": [757, 558, 360, 163], "900 K": [798, 599, 401, 205]}, "seebeck_coefficient_with_scattering_by_density_of_states_microvolt_per_K": {"300 K": [686, 488, 289, 89], "600 K": [733, 534, 336, 134], "900 K": [767, 569, 370, 171]}, "seebeck_coefficient_by_axis_microvolt_per_K": {"best conducting": {"300 K": [688, 490, 291, 122], "600 K": [771, 572, 374, 177], "900 K": [814, 616, 418, 222]}, "second": {"300 K": [712, 514, 315, 92], "600 K": [741, 542, 344, 145], "900 K": [777, 578, 380, 182]}, "third": {"300 K": [743, 545, 344, 126], "600 K": [771, 572, 373, 169], "900 K": [803, 604, 406, 207]}}, "conductivity_over_relaxation_time_1e18_per_ohm_m_s": {"300 K": [0.0043, 0.043, 0.42, 3.7], "600 K": [0.0031, 0.031, 0.3, 2.7], "900 K": [0.0022, 0.022, 0.22, 2.0]}, "conductivity_over_relaxation_time_by_axis_1e18_per_ohm_m_s": {"best conducting": {"300 K": [0.0067, 0.067, 0.65, 5.3], "600 K": [0.0045, 0.045, 0.45, 4.1], "900 K": [0.0035, 0.035, 0.35, 3.2]}, "second": {"300 K": [0.0058, 0.057, 0.57, 5.3], "600 K": [0.0042, 0.042, 0.42, 3.5], "900 K": [0.0028, 0.028, 0.28, 2.4]}, "third": {"300 K": [0.00047, 0.0047, 0.048, 0.53], "600 K": [0.00041, 0.0041, 0.041, 0.38], "900 K": [0.00031, 0.0031, 0.031, 0.28]}}, "fermi_level_below_the_valence_band_top_eV": {"300 K": [-0.16, -0.1, -0.04, 0.04], "600 K": [-0.37, -0.25, -0.13, 0.01], "900 K": [-0.6, -0.42, -0.24, -0.05]}, "conductivity_mass_in_electron_masses": {"300 K": [6.6, 6.6, 6.6, 7.6], "600 K": [9.2, 9.2, 9.3, 11], "900 K": [13, 13, 13, 14]}, "seebeck_mass_in_electron_masses": {"300 K": [5.0, 5.0, 4.9, 3.9], "600 K": [3.8, 3.8, 3.8, 3.4], "900 K": [3.5, 3.5, 3.5, 3.3]}, "highest_power_factor_over_relaxation_time_1e10_W_per_m_K2_s": {"300 K": 5.6, "600 K": 7.2, "900 K": 8.3}, "doping_at_that_power_factor_per_cm3": {"300 K": 4e+20, "600 K": 7e+20, "900 K": 1e+21}, "seebeck_coefficient_at_that_power_factor_microvolt_per_K": {"300 K": 182, "600 K": 189, "900 K": 205}, "gap_of_these_bands_eV": 5.48}, "structure": {"cell": {"a": 17.286, "b": 8.53, "c": 4.447, "beta": 101.37}, "sites": [["Ca", "8j", 0.1569, 0.2332, 0.1442], ["Mg", "2a", 0, 0, 0], ["H", "4i", 0.2181, 0, 0.6795], ["H", "8j", 0.0073, 0.3968, 0.2105], ["B", "4h", 0, 0.2288, 0.5], ["B", "4i", 0.099, 0, 0.6141], ["C", "4i", 0.3101, 0, 0.2546], ["O", "4i", 0.1025, 0, 0.303], ["O", "4i", 0.1803, 0, 0.8139], ["O", "4i", 0.3532, 0, 0.0503], ["O", "8j", 0.0455, 0.3271, 0.3255], ["O", "8j", 0.0569, 0.138, 0.7189], ["O", "8j", 0.2128, 0.3679, 0.6491]], "relaxed_in": "r²SCAN+rVV10", "starting_structure": "a measured one from the Crystallography Open Database"}, "ground_state": {"method": "r²SCAN+rVV10", "program": "dft", "energy_above_hull_meV_per_atom": 32, "magnetic_order": "none"}, "notes_on_the_results": {"notes": ["The holes are so heavy that they may hop rather than move in bands, which the calculation assumes.", "The bands have a gap of 5.48 eV, against a gap of 5.48 eV without spin–orbit coupling.", "Within 0.3 eV of their top, the valence bands have maxima at the zone-boundary point k = (1, 0, −0.5) (one valley), at a point near k = (1.02, 0.4, −0.49) (2 valleys, 0.12 eV lower), at the zone-boundary point k = (0, 0, 0.5) (one valley, 0.14 eV lower) and at the zone-boundary point k = (0, 0, 0.5) (one valley, 0.25 eV lower). Here k is in the reciprocal axes of the conventional cell. Valleys with a barrier of under 15 meV between them count as one. Where two bands cross, the interpolation can make the crossing look like a valley.", "The sums count the calculated bands' states within 1.2 eV of the band edges, with BoltzTraP2's limit on the Fermi function's argument (fd._FD_XMAX) set to 60. For the second set, our script finds the mean squared velocity at each energy in bins of 0.005 meV, on up to eight randomly shifted k-meshes.", "BoltzTraP2 interpolated the bands from 232 k-points that symmetry leaves distinct, and misses further points near the edges by about 1 meV. The crystal's lattice planes lie up to 8.5 Å apart, so each k-point near a band edge was put on a line of 12 across the zone, at right angles to those planes. As a check, the sums were repeated with lines of half as many, and with a Fourier series that is smoother from one line to the next, each time with other random shifts. That changes the given tables of Seebeck coefficients and conductivities by 2% or less, with a coefficient's size taken as at least 86 μV/K and at most 500.", "The highest power factor is sought among the dopings of 10¹⁷ to 10²¹ per cm³ that give the coefficient the carriers' own sign, and leave the Fermi level within 0.5 eV of the gap. At 900 K it is still rising at one of those limits."]}, "run_times": {"this_property": ["r²SCAN single point (35 atoms, 32 k-points): 20 s on 4 vCPUs (AMD EPYC).", "r²SCAN single point (35 atoms, 135 k-points): 13 s on 16 vCPUs (AMD EPYC).", "r²SCAN single point with band energies, 3 runs (35 atoms, 32 k-points): from 8 s (bands at 10 k-points) to 14 s (bands at 79 k-points) on 16 vCPUs (AMD EPYC), summing to 33 s.", "r²SCAN+SOC single point with band energies, 2 runs (35 atoms, 32 k-points): 30 s (bands at 42 k-points) and 46 s (bands at 62 k-points) on 16 vCPUs (AMD EPYC).", "r²SCAN+SOC single point with band energies (35 atoms, 32 k-points, bands at 174 k-points): 3.1 min on 16 vCPUs (Intel Xeon).", "BoltzTraP2, band interpolation and Boltzmann transport, 3 runs (35 atoms, 15 bands): from 18 s to 22 s (both of those: 232 irreducible k-points) on 4 vCPUs (AMD EPYC), summing to 61 s.", "BoltzTraP2, band interpolation and search for valleys (35 atoms, 15 bands, 64 irreducible k-points): 2 s on 4 vCPUs (AMD EPYC).", "Together these used 88 vCPU-minutes."]}}